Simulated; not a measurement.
{"formula": "Rb2MnIr3O12", "space_group": "R-3m", "property": "orbital make-up of the electronic states", "method": {"name": "r²SCAN, with Löwdin's projections of the states", "program": "our DFT code", "known_error": "In our tests on 61 crystals, our DFT code and VASP agreed within 0.05 eV on a centre and 1 point on a share nine times in ten, but another choice of orbitals often changes a share by 10 to 60% of itself, and typically moves a centre by 0.1 eV, or by 0.3 for an early metal's d and 0.7 for a metal's p."}, "notes": ["Our DFT code projects the states on free atoms' orbitals, made orthogonal by Löwdin's method, and our own script averages over energy, so counts and shares are approximate.", "A shell's centre is the mean energy of the middle 80% of its filled states, over all its element's atoms, and its marks are the means around their 10% and 90% points. Its count includes its share of the bonds, so a formally empty shell has one too.", "What a shell has below the lowest energy that is counted, as in the 2s bands of N, O and F, is left out, so its count can be short.", "Energies are from the Fermi level, and states are counted down to −12 eV, or −17 for Rb 4p. A shell may have gaps between its marks, so its centre is a mean and needn't be a level. Weight in a distant band can pull a mark far out, and the centre too.", "Densities of states are of both spins, and are converged to about 5%, except beside narrow peaks and in dips. Those at the Fermi level are averaged over about 0.1 eV, so beside a steep edge they take in its tail.", "The empty d shell of Rb isn't projected on, though those of Ca, Sr and Ba are. So the other atoms' figures take in part of that weight, and can read up to about a fifth higher than they would beside one of those three.", "The rest of the states lies in shells that aren't named, such as most elements' outer s, or in no orbital, as between the atoms. Most metals' empty p shells aren't projected on, so their neighbours' counts and shares take in part of that weight.", "These states are calculated without spin–orbit coupling, which would split Ir 5d and Rb 4p.", "The remaining notes are on the crystal's structure and ground state.", "Without a U, r²SCAN can turn an insulating oxide or halide with moments into a metal.", "The magnetic orders were compared without spin–orbit coupling, which is strong on Ir, and can change which is lowest.", "r²SCAN can give a metal moments that are too large, or that the real one lacks, and can choose the wrong order."], "values": {"filled_shells": {"Rb 4p": {"electrons_per_atom": 6.0, "centre_eV": -9.63, "lower_mark_eV": -9.7, "upper_mark_eV": -9.5}, "Mn 3d": {"electrons_per_atom": 4.8, "centre_eV": -3.66, "lower_mark_eV": -6.7, "upper_mark_eV": -0.9}, "Ir 5d": {"electrons_per_atom": 6.1, "centre_eV": -5.03, "lower_mark_eV": -7.9, "upper_mark_eV": -0.5}, "O 2p": {"electrons_per_atom": 4.8, "centre_eV": -3.6, "lower_mark_eV": -7.2, "upper_mark_eV": -1.0}}, "states_at_the_fermi_level_per_eV_per_atom": 0.46, "mean_states_per_eV_per_atom_in_ranges_from_the_fermi_level": {"−1.5 to 0 eV": 0.55, "−0.3 to 0 eV": 0.5, "0 to 0.3 eV": 0.33, "0 to 1.5 eV": 0.33}, "shares_at_the_fermi_level_percent": {"O 2p": 56, "Ir 5d": 38, "Mn 3d": 4, "the rest": 3}, "states_at_the_fermi_level_per_eV_per_atom_of_its_element": {"Mn 3d": 0.29, "Ir 5d": 1.05, "O 2p": 0.39}}, "structure": {"cell": {"a": 7.104, "c": 17.117}, "sites": [["Rb", "6c", 0, 0, 0.37], ["Mn", "3a", 0, 0, 0], ["Ir", "9d", 0.5, 0, 0.5], ["O", "18h", 0.1246, 0.8754, 0.9386], ["O", "18h", 0.1304, 0.8696, 0.1935]], "relaxed_in": "r²SCAN", "starting_structure": "a calculated one from the Alexandria database"}, "ground_state": {"method": "r²SCAN", "program": "our DFT code", "energy_above_hull_meV_per_atom": 33, "magnetic_order": "ferrimagnetic"}, "notes_on_the_results": {"notes": ["Within 1.5 eV of the Fermi level the density of states, per eV and atom and averaged over about 0.1 eV, is highest (0.70) at −0.85 eV. It stays above half of that from −2.88 to +0.13 eV, which reaches beyond those 1.5 eV. Within 1.5 eV of the Fermi level it is lowest (0.005) at the upper end of that range."]}, "run_times": {"this_property": ["Our DFT code, r²SCAN single point with density of states (18 atoms, 6×6×6 k-mesh, 12×12×12 k-mesh for the density of states, spin-polarised): 64 s on 16 vCPUs (AMD EPYC)."]}}